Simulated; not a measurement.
{"formula": "Sr6Y2Al4O15", "space_group": "C2", "property": "point defect", "of": {"defect": "N on O's site", "site": ["O", "2a", 0, 0.5037, 0]}, "method": {"name": "r²SCAN supercell at one k-point, searched from several starting structures in PBEsol, relaxed in VASP, given its energies by single points in our DFT code, corrected for its size, and set against HSE06's band edges", "program": "VASP 6.6.1 for the supercells' structures, with our DFT code for their energies, our DFT code for the band edges and the permittivity, and pydefect 0.10.1 for the correction", "known_error": "Twenty-four acceptors' levels were 0.26 eV from measured ones on average, and mostly too deep; formation energies were 0.5 eV off for Schottky and Frenkel pairs, nearly all in halides, and a like calculation of neutral oxygen vacancies was 0.8 eV off. All those tests but the oxygen vacancies' had VASP's energies for the supercells, and not our DFT code's. The cells weren't relaxed again in our DFT code, which would usually change the energies only slightly. A capture's relaxation and emission peak are more sensitive to that."}, "notes": ["Each charge's spin was chosen in PBEsol, at a k-point that splits degenerate levels, so a higher one may be the true one. Only the nearest neighbours are listed, so longer bonds may be left out. HSE06 often makes so wide a gap too narrow, by a few tenths of an eV or, in the widest, by over 2 eV, so levels may lie further from one edge or both than is given, and one just inside the true gap may be missed. The edges' error also passes into the formation energies of charged states, and of those with a shallow or localised carrier.", "The remaining notes are on the crystal's structure and ground state.", "The gap in r²SCAN is typically 20 to 30% too narrow, by our tests."], "values": {"host_band_gap_eV": 5.72, "stable_charges": [1, 0, -1], "transition_levels": [{"charges": "+1/0", "above_valence_band_eV": 1.53, "below_conduction_band_eV": 4.19}, {"charges": "0/-1", "above_valence_band_eV": 2.32, "below_conduction_band_eV": 3.4}], "formation_energy_with_fermi_level_at_valence_band_top_eV": {"+1": null, "0": 2.32, "-1": 4.64}, "formation_energy_with_fermi_level_in_mid_gap_eV": 1.78, "growth_for_these_energies": {"favours_the_defect": "most", "chemical_potentials_from_elements_at_0_K_eV": {"N": -1.03, "O": -4.38}, "in_equilibrium_with": ["N₂ gas at 1000 K and 1 bar", "solid SrY₂O₄ from the Materials Project", "solid AlN from the Materials Project", "solid SrO from the Materials Project"]}, "unpaired_electrons": {"+1": null, "0": 1, "-1": 0}, "capture_of_a_carrier": {"charge_before": 0, "captures": "electron", "zero_phonon_line_eV": 3.4, "relaxation_energy_eV": 1.33, "mean_phonon_energy_meV": 60, "huang_rhys_factor": null, "classical_barrier_to_nonradiative_capture_eV": null, "emission_peak_if_radiative_eV": 2.07, "emission_width_at_300_K_eV": 0.73}}, "structure": {"cell": {"a": 17.58, "b": 5.733, "c": 7.697, "beta": 90.75}, "sites": [["Sr", "2a", 0, 0, 0], ["Sr", "2b", 0, 0.9351, 0.5], ["Sr", "4c", 0.1591, 0.5644, 0.9671], ["Sr", "4c", 0.1733, 0.5451, 0.5042], ["Y", "4c", 0.157, 0.0404, 0.2463], ["Al", "4c", 0.0131, 0.5004, 0.2267], ["Al", "4c", 0.1907, 0.0521, 0.7561], ["O", "2a", 0, 0.5037, 0], ["O", "4c", 0.0432, 0.2159, 0.272], ["O", "4c", 0.0706, 0.6136, 0.6918], ["O", "4c", 0.0883, 0.7039, 0.2589], ["O", "4c", 0.1371, 0.0324, 0.9481], ["O", "4c", 0.1592, 0.0398, 0.5372], ["O", "4c", 0.2399, 0.3199, 0.7667], ["O", "4c", 0.2393, 0.3293, 0.2269]], "relaxed_in": "r²SCAN", "starting_structure": "a calculated one from the Materials Project"}, "ground_state": {"method": "r²SCAN", "program": "our DFT code", "energy_above_hull_meV_per_atom": 0, "magnetic_order": "none"}, "notes_on_the_results": {"notes": ["Charges from +1 to −1 were calculated, in a supercell of 81 atoms whose images lie 9.6 Å apart. There, at one k-point, VASP relaxed ten defect structures with PBEsol, and then, with r²SCAN, the best at each charge that the defect held. A relaxation stops, often at its first step in the second functional, once it is predicted to gain under 4 meV more in the first or 8 meV in the second, and that gain is counted. One that runs out of steps may have up to 50 meV left. The size correction (after Kumagai and Oba) uses a static permittivity of 12 to 21 by axis. Of three sites it is on the one that is lowest at a charge of −1, by 0.02 and 0.49 eV in PBEsol. Its other charges were started only there, and on another site its levels may differ. Of the eight sites that O has, only three were calculated.", "Aligned by the mean electrostatic potential, HSE06's valence-band top lies 0.77 eV below r²SCAN's, and its conduction-band bottom 0.14 eV above r²SCAN's, whose gap is 4.82 eV with the supercell's settings. Unless it is said below, a deep level stays put while those edges move, so its depth changes by that edge's shift.", "The formation energies and levels are from single points in our DFT code with r²SCAN, at the same k-point, on the structures that VASP relaxed: the perfect cell's and the defect's at charges of +1, 0 and −1. The elements' energies are our DFT code's too, as the chemical potentials are. The structures, the spins, the orbitals that decide which states count and the relaxation that follows a capture are VASP's. So are r²SCAN's own gap and band edges above.", "At a charge of −1, it has 2 Al at 1.79 Å and 1 Sr at 2.62 Å, where O had 2 Al at 1.76 Å. At a charge of 0, with one unpaired electron and 70% of the atoms' spin on one N, it has 2 Al at 1.82 Å, where O had 2 Al at 1.76 Å. At a charge of +1, with two unpaired electrons and 65% of the atoms' spin on one N, it has 2 Al at 1.86 Å, where O had 2 Al at 1.76 Å.", "At a charge of 0 the defect can capture an electron from the conduction-band bottom, which frees 3.40 eV. The atoms then move, by 4.0 amu^½ Å in mass-weighted distance, and give 1.33 eV to phonons, so the emission peaks at 2.07 eV. Of that relaxation, 0.45 eV is the correction for the cell's size, mostly for the ions' polarisation beyond it. The motion and its forces are only those within the cell. By the forces that set off that motion, the phonons' mean energy is 60 meV. That makes the band 0.66 eV wide at half its height in the cold, and 0.73 eV at 300 K. The classical barrier to capture and the Huang–Rhys factor are too sensitive to the small forces that were left on the initial structure to be given. Any error in HSE06's gap passes into these energies. Stiff modes rule the phonons' mean energy, so a Huang–Rhys factor made from it would be a lower bound. In our tests in GaN, this method's emission peaks were 0.15 to 0.9 eV too low.", "N₂ and O₂ are taken as no richer than at 1000 K and 1 bar, and all else is at 0 K. With the Fermi level less than 1.08 eV below the conduction-band bottom its energy is below zero, so it would form until it had pushed the Fermi level back.", "With two or more holes, this defect may have a lower structure than the search found, since the atoms around it can then bond or move in more ways than were tried. So the values that this is likeliest to change aren't given, and the others are for the structures that were found."]}, "run_times": {"this_property": ["Our DFT code, r²SCAN single point, 5 runs: from 18 s (27 atoms, 24 k-points) to 3.4 min (81 atoms, 1 k-point, spin-polarised, charged cell) on 4 vCPUs (Intel Xeon), summing to 9.0 min.", "Our DFT code, HSE06 single point with band energies (27 atoms, 15 k-points, bands at 3 k-points): 6.9 min on 16 vCPUs (Intel Xeon).", "Our DFT code, r²SCAN single point with band energies (27 atoms, 50 k-points, bands at 4 k-points): 35 s on 16 vCPUs (Intel Xeon).", "Our DFT code, r²SCAN DFPT Γ-point phonons, permittivity and Born charges with their ground state (27 atoms, 24 k-points, 48-point k-mesh for the field's response in a reduced basis): 33 min on 16 vCPUs (Intel Xeon).", "pydefect, finite-size charge corrections, 11 runs: 2 to 3 s each on 4 vCPUs (AMD EPYC), summing to 29 s.", "Its runs, timed or not, include those on the perfect crystal, and any on an element, but not those behind its hull of competing phases."]}}